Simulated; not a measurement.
{"formula": "Mg2SeS", "space_group": "R-3m", "property": "point defect", "of": {"defect": "Cl on S's site"}, "method": {"name": "r²SCAN supercell at one k-point, searched from several starting structures in PBEsol, corrected for its size, and set against HSE06's band edges", "program": "VASP 6.6.1, with our DFT code for the band edges and the permittivity, and pydefect 0.10.1 for the correction"}, "notes": ["Charges from +1 to −1 were calculated, in a supercell of 48 atoms whose images lie 10.0 Å apart. There, at one mean-value k-point, away from Γ, VASP relaxed eleven defect structures with PBEsol, and then, with r²SCAN, the best at each charge that the defect held. A relaxation stops, often at its first step in the second functional, once it is predicted to gain under 4 meV more in the first or 8 meV in the second, and that gain is counted. One that runs out of steps may have up to 50 meV left. The size correction (after Kumagai and Oba) uses a static permittivity of 15.9 to 16.1 by axis.", "Aligned by the mean electrostatic potential, HSE06's valence-band top lies 0.35 eV below r²SCAN's, and its conduction-band bottom 0.08 eV below r²SCAN's, whose gap is 2.62 eV with the supercell's settings. Unless it is said below, a deep level stays put while those edges move, so its depth changes by that edge's shift.", "The remaining notes are on the crystal's structure and ground state.", "The gap in r²SCAN is typically 20 to 30% too narrow, by our tests."], "caution": "Some of these results are doubtful; see the notes after them.", "values": {"host_band_gap_eV": 2.89, "stable_charges": [1, 0], "transition_levels": [{"charges": "+1/0", "above_valence_band_eV": 2.88, "below_conduction_band_eV": 0.02, "kind": "shallow donor"}], "formation_energy_with_fermi_level_at_valence_band_top_eV": {"+1": -1.83, "0": 1.04}, "formation_energy_with_fermi_level_in_mid_gap_eV": -0.39, "growth_for_these_energies": {"favours_the_defect": "most", "chemical_potentials_from_elements_at_0_K_eV": {"Cl": -3.25, "S": -3.35}, "in_equilibrium_with": ["the phases into which the crystal would decompose, in its place", "elemental Mg", "solid MgS from the Materials Project", "solid MgCl₂ from the Materials Project"]}}, "structure": {"cell": {"a": 3.775, "c": 18.497}, "sites": [["Mg", "6c", 0, 0, 0.2469], ["Se", "3a", 0, 0, 0], ["S", "3b", 0, 0, 0.5]], "relaxed_in": "r²SCAN", "starting_structure": "a calculated one from the Alexandria database"}, "ground_state": {"method": "r²SCAN", "program": "our DFT code", "energy_above_hull_meV_per_atom": 19, "magnetic_order": "none"}, "notes_on_the_results": {"notes": ["The level (+1/0) is shallow: no deeper state of its electron was found by a search that began in PBEsol, and a hydrogen-like model with a calculated band mass of 0.33 free-electron masses binds it by roughly 0.018 eV.", "At a charge of +1, it has 6 Mg at 2.78 to 2.81 Å, where S had 6 Mg at 2.64 Å.", "These energies put the crystal 19 meV per atom above its competing phases of other formulas, which is within the functional's error, so it is taken as level with them, which narrows the chemical potentials' range or fixes them.", "At a charge of −1 the extra electrons spread widely from each of the search's usual starting structures that settled in PBEsol, whose conduction band lies too low. So four distorted starting structures were relaxed again at a k-point where that band lies 0.46 eV higher. The lowest structure that kept those electrons localised was relaxed in r²SCAN at the usual k-point, and kept them there too.", "With the Fermi level at the valence-band top, the formation energy is 5.73 eV at a charge of −1. By these runs that charge is never stable, and in a larger cell the defect may not keep it.", "Cl₂ is taken as no richer than at 1000 K and 1 bar, and all else is at 0 K. With the Fermi level less than 1.83 eV above the valence-band top its energy is below zero, so it would form until it had pushed the Fermi level back.", "Only the nearest neighbours are listed, so longer bonds may be left out. HSE06 often makes so wide a gap too narrow, by a few tenths of an eV or, in the widest, by over 2 eV, so levels may lie further from one edge or both than is given, and one just inside the true gap may be missed. The edges' error also passes into the formation energies of charged states, and of those with a shallow or localised carrier."], "on_the_method": {"known_error": "Twenty donors' levels were 0.15 eV from measured ones on average, but the seven deeper than 0.1 eV were 0.4 off and the worst 1.4; formation energies were 0.5 eV off for Schottky and Frenkel pairs, nearly all in halides, and a like calculation of neutral oxygen vacancies was 0.8 eV off."}}, "run_times": {"this_property": ["Our DFT code, r²SCAN single point (4 atoms, 108 k-points): 4 s on 4 vCPUs (Intel Xeon).", "Our DFT code, HSE06 single point (4 atoms, 108 k-points): 10 s on 16 vCPUs (Intel Xeon).", "Our DFT code, r²SCAN single point with band energies (4 atoms, 256 k-points, bands at 4 k-points): 6 s on 4 vCPUs (Intel Xeon).", "Our DFT code, r²SCAN DFPT Γ-point phonons, permittivity and Born charges with their ground state (4 atoms, 108 k-points, further k-points of its own for the field's response): 18 s on 4 vCPUs (AMD EPYC).", "pydefect, finite-size charge corrections, 11 runs: 2 to 3 s each on 4 vCPUs (AMD EPYC), summing to 23 s.", "Its runs, timed or not, include those on the perfect crystal, and any on an element, but not those behind its hull of competing phases."]}}